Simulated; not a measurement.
{"formula": "Ag3SbS3", "space_group": "R3c", "property": "dielectric response", "method": {"name": "r²SCAN perturbation theory for the field, and r²SCAN+rVV10 finite displacements for the vibrations, at 0 K", "program": "dft", "known_error": "In our tests against measurements, in r²SCAN, electronic permittivities over 5, in transition metals' compounds, were typically 16% too high (12 crystals)."}, "notes": ["In our tests on crystals that have gaps under 1.5 eV and no Pb or Bi, the electronic permittivity was up to 40% off.", "The indices and the reflectance, at normal incidence, hold well below the gap and above the vibrations, and the polarisability is by Clausius and Mossotti's relation. A single permittivity is a mean over directions, and the single index and the reflectance follow from the mean electronic permittivity. The principal indices are listed lowest first, and the birefringence is their spread.", "Tensors have x along a and y in the plane of a and b, and a Born tensor is that of the atom at its site's listed position, with a row for each direction of the field.", "The listed frequencies are harmonic, at Γ and transverse, with each degenerate set given once. Stability away from Γ wasn't calculated.", "The values leave out spin–orbit coupling.", "The remaining notes are on the crystal's structure and ground state.", "A real form can lie above another if it is made at high pressure or temperature. DFT can also misrank two forms, as r²SCAN puts rutile above anatase, and hcp Co above bcc.", "r²SCAN+rVV10 puts Cu's and Ag's filled d levels too high, so such a compound's gap is typically 0.6 to 1.1 eV too narrow, and can close."], "caution": "Some of these results are doubtful; see the notes after them.", "structure": {"cell": {"a": 10.848, "c": 9.029}, "sites": [["Ag", "18b", 0.0858, 0.3784, 0], ["Sb", "6a", 0, 0, 0.5259], ["S", "18b", 0.1004, 0.2253, 0.6674]], "relaxed_in": "r²SCAN+rVV10", "starting_structure": "a calculated one from the Materials Project"}, "values": {"static_permittivity": null, "electronic_permittivity": 8.53, "ionic_permittivity": null, "refractive_index": 2.92, "principal_refractive_indices": [2.811, 2.973, 2.973], "birefringence": 0.162, "reflectance_below_the_gap": 0.24, "electronic_polarisability_Å3_per_formula_unit": 26.2, "static_permittivity_tensor": null, "electronic_permittivity_tensor": [[8.84, 0, 0], [0, 8.84, 0], [0, 0, 7.9]], "born_charges_e": [{"site": "Ag", "mean": 0.92, "tensor": [[1.08, 0.1, 0.08], [0.06, 0.79, -0.2], [-0.06, -0.26, 0.88]]}, {"site": "Sb", "mean": 2.82, "tensor": [[3.09, 0.16, 0], [-0.16, 3.09, 0], [0, 0, 2.26]]}, {"site": "S", "mean": -1.85, "tensor": [[-1.26, 0.05, -0.03], [0.08, -2.68, -0.78], [-0.2, -0.48, -1.63]]}], "infrared_active_frequencies_cm-1": [15, 32, 32, 42, 45, 46, 65, 89, 103, 115, 193, 231, 235, 248, 271, 275, 299, 315, 318], "permittivity_that_each_adds": null, "other_optical_frequencies_cm-1": [22, 44, 58, 125, 242, 270, 333], "highest_polar_longitudinal_frequency_cm-1": 328}, "measured": ["The measured highest infrared-active phonon that isn't an LO mode is 322 cm⁻¹, seen as a shoulder, at liquid-nitrogen temperature, by infrared spectroscopy, on a powder in a CsI pellet (Soptrajanov et al., Neues Jahrbuch für Mineralogie, Abhandlungen, 1993).", "The measured refractive index is 2.88, for light of 671 nm polarised along c (quoted by Fleischer et al., U.S. Geological Survey Bulletin 1627, 1984).", "The measured refractive index is 3.08, for light of 671 nm polarised in the basal plane (quoted by Fleischer et al., U.S. Geological Survey Bulletin 1627, 1984).", "A measured frequency includes anharmonicity, which a harmonic one leaves out, and a mode that the measurement doesn't see can lie higher.", "An index that is measured with visible or near-infrared light lies above its long-wavelength limit, and the more so the nearer the light is to the gap.", "Measured: refractive index 3.1 (pyrargyrite, at 589 nm).", "Measured: size of the birefringence 0.203 (pyrargyrite, at 589 nm).", "Measured: size of the birefringence 0.2 (pyrargyrite, at 589 nm, uniaxial negative)."], "ground_state": {"method": "r²SCAN+rVV10", "program": "dft", "energy_above_hull_meV_per_atom": 15, "magnetic_order": "none"}, "notes_on_the_results": {"notes": ["The static permittivity is too unsure to count as a result. A polar vibration, at 15 cm⁻¹, is too near zero to tell whether the crystal would distort, since for such a vibration a real frequency under 20 cm⁻¹ can't be told from an imaginary one. As calculated, the static permittivity would be 20.9 in the plane of a and b and 12.5 along c, with a mean of 18.1. The polar vibrations' mean frequency, weighted by what each adds and taken over inverse squares, is only roughly 20 cm⁻¹.", "The lowest optical vibration's kinetic energy is 87% Ag, and the highest one's 86% S and 11% Sb.", "The remaining notes are on the crystal's structure and ground state.", "The crystal's relaxation moved far from the starting structure.", "The crystal lies 15 meV per atom above another structure of this formula, a measured one (COD 9009268) in space group P2_1/c."]}, "run_times": {"this_property": ["r²SCAN+rVV10 finite-difference Γ-point phonons with their ground state (14 atoms, 54 k-points): 82 s on 16 vCPUs (AMD EPYC).", "r²SCAN DFPT permittivity and Born charges with their ground state (14 atoms, 54 k-points, further k-points of its own for the field's response): 31 s on 16 vCPUs (AMD EPYC).", "Together these used 30 vCPU-minutes."]}}